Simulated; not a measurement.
{"material": "amorphous Sb₁₆Te₈₄", "family": "selector and phase-change alloys", "design": {"base": "Te", "second": "Sb", "second_percent": 16, "third": null, "third_percent": 0, "fourth": null, "fourth_percent": 0}, "nominal_atomic_percent": {"Sb": 16.0, "Te": 84.0}, "method": "One cell of this glass, which learned potentials quenched from the melt and DFT then relaxed. One cell's values scatter about the glass's. The melts were cooled under a load, which was chosen to bring six trial glasses near their measured densities. So fast a quench leaves more disorder than a real glass has, and the composition may really crystallise or unmix. VASP then calculated the cells in r²SCAN+rVV10 at one k-point, without spin. A cell counts as relaxed if no force is over 0.15 eV/Å. A learned potential proposes how the ions follow a strain or a field, and directions in which it slides are pinned. That can leave one cell's modulus a fifth too high. The moduli are Voigt's averages, an upper bound. Neighbours are counted within 0.4 Å of the sum of their covalent radii but not across four-membered rings, and their means are over the atoms. The mean bond length averages each kind of bond's median. The formation energy is from the elements' crystals and molecules, whose runs had their own cutoff and k-meshes, with no correction. The electrons' responses are plain r²SCAN's. The spectrum is of independent electrons on a finer mesh, with the empty bands raised by HSE06's shift. Tauc's line is fitted where α is 100,000 to 400,000 per cm. The index is at 1550 nm, from that spectrum alone. The index leaves out the defects' absorption, below the Tauc gap or under 0.25 eV in r²SCAN. A nearly gapless cell's index can be a fifth from the others'.", "check_against_measurements": {"summary": "Against measurements on chalcogenide films and glasses, this method's mean error, and its root-mean-square error in a change, were: density 3% low and 4% (32 cases, and 1 with no value); Young's modulus 14% low and 20% (32 cases); index 7% high and 11% (18 cases); dielectric constant κ 4% high and 24% (8 cases, and 2 with no value); Tauc gap 22% low and 29% (27 cases). Over amorphous materials of all sorts, they were 1% high and 2% for 50 bond lengths, and 1% high and 13% for 53 coordination numbers. Between like materials the Tauc gap did no better than predicting no change. There were too few cases to judge dielectric constant κ. No formation energy or thermal conductivity was compared.", "properties": {"density": {"bar": "met", "least_change_taken_as_resolved": "10%"}, "Young's modulus": {"bar": "missed, with an error in a change of 20%, against a bar of 13% and 44% for predicting no change", "least_change_taken_as_resolved": "22%"}, "refractive index": {"bar": "missed, with an error in a change of 11%, against a bar of 3.5% and 22% for predicting no change", "least_change_taken_as_resolved": "13%"}, "mean bond length": {"bar": "missed, with an error in a change of 2.7% among films, against a bar of 2% and 22% for predicting no change", "least_change_taken_as_resolved": "4%"}, "mean coordination number": {"bar": "missed, with an error in a change of 13% (15% among films), against a bar of 10% and 69% for predicting no change", "least_change_taken_as_resolved": "17%"}}, "failed": {"Tauc gap, between like materials": "an error in a change of 29%, against a bar of 9% and 24% for predicting no change"}}, "atoms_in_the_cell": {"Sb": 16, "Te": 84}, "density_g_per_cm3": 5.75, "youngs_modulus_gpa": 22.462, "mean_coordination": 2.48, "mean_bond_length_angstrom": 2.892, "formation_energy_ev_per_atom": 0.073, "bulk_modulus_gpa": 17.32, "shear_modulus_gpa": 8.748, "failures": [], "structure_from_the_learned_potential": {"cubic_cell_side_angstrom": 15.093, "positions_angstrom": {"Sb": [[14.597, 10.834, 11.994], [13.703, 6.652, 8.745], [7.158, 6.075, 3.003], [4.209, 12.208, 8.498], [5.122, 4.006, 0.026], [7.445, 2.245, 9.166], [10.587, 0.572, 7.491], [9.857, 6.581, 6.928], [14.694, 4.374, 0.658], [14.281, 7.071, 3.864], [1.314, 0.022, 9.133], [7.565, 6.859, 10.579], [3.039, 6.215, 2.865], [0.286, 8.498, 0.217], [2.545, 1.955, 2.665], [14.569, 10.056, 6.376]], "Te": [[1.241, 4.869, 12.142], [7.592, 4.098, 11.646], [6.86, 14.794, 3.162], [9.877, 0.785, 10.436], [14.254, 0.446, 12.407], [8.509, 7.763, 13.5], [5.399, 10.223, 11.25], [4.118, 14.274, 0.85], [7.495, 14.991, 7.214], [6.296, 1.451, 14.483], [3.32, 13.551, 13.328], [6.307, 10.876, 14.196], [0.369, 11.995, 14.457], [4.774, 7.296, 11.53], [13.182, 1.825, 4.163], [12.631, 9.316, 4.429], [1.468, 3.238, 9.496], [12.158, 12.227, 12.038], [8.332, 9.637, 4.712], [8.244, 1.32, 1.365], [10.868, 0.181, 4.428], [1.375, 12.163, 9.074], [1.423, 3.39, 6.581], [6.201, 1.518, 5.245], [8.858, 3.314, 4.325], [11.239, 0.306, 13.496], [1.025, 7.44, 10.998], [13.075, 13.925, 10.004], [4.093, 6.439, 5.495], [13.402, 4.148, 13.005], [0.3, 14.746, 3.044], [1.967, 0.63, 6.094], [7.739, 5.118, 0.434], [2.886, 7.025, 8.987], [8.979, 13.055, 9.672], [1.835, 6.039, 14.923], [5.149, 9.528, 7.62], [2.765, 12.372, 6.08], [9.591, 3.454, 7.214], [7.254, 11.136, 1.814], [12.229, 14.293, 0.754], [9.984, 9.483, 6.994], [2.303, 12.79, 2.369], [9.499, 7.779, 2.988], [3.344, 9.18, 5.565], [10.788, 3.246, 13.873], [4.785, 4.294, 11.945], [14.826, 0.384, 0.312], [12.509, 5.701, 6.341], [3.978, 0.448, 8.279], [6.366, 13.483, 11.237], [11.924, 12.669, 4.155], [1.404, 8.704, 3.003], [10.595, 3.721, 10.079], [0.7, 3.986, 3.559], [7.723, 9.888, 9.651], [13.109, 9.498, 8.731], [14.061, 12.861, 5.95], [6.612, 6.13, 7.888], [4.918, 3.675, 2.966], [9.83, 9.871, 12.227], [10.867, 6.21, 13.335], [5.403, 0.989, 10.945], [2.081, 2.428, 15.018], [2.003, 0.593, 11.989], [11.986, 2.63, 1.655], [5.039, 12.341, 4.392], [10.502, 6.754, 9.692], [5.216, 8.182, 2.338], [11.373, 10.18, 14.649], [10.871, 4.807, 2.997], [9.735, 12.144, 0.974], [11.294, 12.767, 8.01], [2.613, 10.049, 14.393], [4.893, 7.981, 14.641], [13.582, 3.232, 9.657], [13.405, 1.372, 7.592], [7.91, 13.236, 13.634], [13.04, 6.75, 1.299], [6.729, 11.866, 6.577], [5.223, 3.713, 7.937], [13.898, 10.935, 1.432], [0.819, 6.648, 6.992], [13.479, 8.442, 12.921]]}}, "structure_relaxed_by_dft": {"cubic_cell_side_angstrom": 15.408, "positions_angstrom": {"Sb": [[14.832, 11.115, 12.15], [14.059, 6.833, 8.885], [7.177, 6.197, 3.084], [3.93, 12.703, 8.409], [5.232, 4.075, 0.028], [7.449, 2.237, 9.31], [10.721, 0.556, 7.806], [10.155, 6.425, 7.113], [14.752, 4.614, 0.932], [14.5, 7.36, 3.972], [1.184, 0.219, 9.319], [7.722, 7.031, 10.617], [3.036, 6.351, 2.997], [0.275, 8.705, 0.245], [2.444, 2.224, 2.877], [14.808, 10.303, 6.495]], "Te": [[1.326, 5.292, 12.492], [7.568, 4.336, 11.765], [7.032, 15.062, 3.161], [9.998, 0.643, 10.634], [14.65, 0.454, 12.739], [8.685, 7.865, 13.55], [5.639, 10.544, 11.204], [4.147, 14.511, 0.569], [7.665, 15.275, 7.33], [6.495, 1.589, 14.716], [3.462, 13.677, 13.397], [6.358, 11.154, 14.259], [0.51, 12.218, 14.579], [5.036, 7.836, 11.696], [13.593, 1.804, 4.344], [12.888, 9.654, 4.491], [1.28, 3.323, 9.864], [12.415, 12.504, 12.327], [8.23, 9.647, 5.041], [8.337, 1.316, 1.331], [11.323, 0.154, 4.709], [1.155, 12.652, 8.963], [1.233, 3.607, 6.96], [6.414, 1.421, 5.322], [9.061, 3.331, 4.467], [11.744, 0.368, 14.031], [1.029, 7.785, 11.275], [13.384, 14.271, 10.318], [4.133, 6.659, 5.594], [13.643, 4.262, 13.625], [0.481, 14.633, 2.951], [1.648, 0.804, 6.376], [7.758, 5.275, 0.495], [2.977, 7.22, 9.311], [9.439, 13.062, 9.837], [1.749, 6.041, 15.26], [4.698, 9.815, 8.103], [3.133, 12.835, 5.717], [9.729, 3.377, 7.303], [7.594, 11.243, 1.481], [13.056, 14.831, 0.881], [10.227, 9.513, 7.104], [2.55, 12.901, 2.179], [9.504, 7.814, 3.227], [3.375, 9.403, 5.663], [11.113, 3.313, 14.346], [4.912, 4.594, 12.518], [0.276, 0.022, 0.106], [12.856, 5.821, 6.519], [3.838, 0.619, 8.382], [6.679, 13.848, 11.16], [12.297, 12.993, 4.317], [1.447, 8.827, 3.094], [10.708, 3.606, 10.295], [0.646, 4.167, 3.929], [8.499, 10.044, 9.318], [13.33, 9.655, 8.848], [14.437, 13.099, 6.185], [6.806, 6.155, 7.931], [4.854, 3.641, 3.224], [10.146, 9.973, 12.461], [11.039, 6.297, 13.692], [5.358, 0.936, 10.945], [1.724, 2.732, 0.145], [2.124, 0.52, 12.336], [12.327, 2.691, 1.959], [5.635, 12.341, 4.589], [10.704, 6.538, 9.911], [5.201, 8.277, 2.308], [11.573, 10.428, 14.851], [11.036, 4.932, 3.154], [9.974, 12.397, 0.74], [11.722, 13.069, 8.238], [2.705, 10.116, 14.705], [4.897, 8.136, 14.88], [13.69, 3.314, 10.131], [13.516, 1.516, 8.039], [7.962, 13.421, 13.584], [13.166, 7.088, 1.45], [6.871, 11.695, 7.043], [5.32, 3.809, 8.019], [14.37, 11.198, 1.231], [0.956, 6.858, 7.22], [13.918, 8.673, 13.23]]}}, "run_times": ["melt and quench on a learned NEP in LAMMPS, and an anneal on PET-MAD-S 1.6, 6 runs (100 atoms): 884 to 1,113 s each on 4 vCPUs (AMD EPYC).", "r²SCAN+rVV10 relaxation in VASP, 5 runs (100 atoms): 1,191 to 5,726 s each on 16 vCPUs (AMD EPYC, Intel Xeon).", "a step, with no result, 3 runs: 151 to 189 s each on 16 vCPUs (AMD EPYC).", "r²SCAN+rVV10 elastic constants in VASP, 5 runs (100 atoms): 1,012 to 1,669 s each on 16 vCPUs (AMD EPYC, Intel Xeon).", "HSE06 levels in VASP, 3 runs (100 atoms): 273 to 668 s each on 16 vCPUs (AMD EPYC, Intel Xeon).", "r²SCAN optical spectrum in VASP, 3 runs (100 atoms): 543 to 973 s each on 16 vCPUs (AMD EPYC, Intel Xeon)."]}